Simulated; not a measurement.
{"material": "YAu2", "structure_type": "space group I4/mmm", "space_group": "I4/mmm (139)", "method": "Plane-wave PAW DFT, on a perfect, fully ordered crystal. r²SCAN, PBEsol and RPBE each relaxed it at 0 K within its space group, and searched its primitive cell for a lower electronic or magnetic state. Each keeps its own lattice. The main method is r²SCAN, whose lattice and moments any further method takes, with no such search. Spin–orbit coupling is left out unless it's named. The linearised Boltzmann equation was solved with harmonic phonons and their couplings from density-functional perturbation theory. It leaves out thermal expansion, anharmonicity, defects, and scattering by other electrons or by spins. A mean resistivity is that of the mean conductivity. A mean free path is the Fermi surface's ρλ over the resistivity, unless it's weighted by the current.", "lab_check": "This method missed its lab check. At room temperature the main method differed from the measured phonon-limited resistivities of 10 compounds by a factor of 1.6 on average (7 too low). Studies of one compound can differ by 70%. It differed from 16 less certain values, most of which include defects' resistance, by a factor of 1.9 on average (15 too low).", "conventional_cell_by_method": {"r²SCAN": {"a_A": 3.7261, "c_A": 9.017}, "PBEsol": {"a_A": 3.6807, "c_A": 8.9443}, "RPBE": {"a_A": 3.7905, "c_A": 9.155}}, "primitive_cell_in_r²SCAN": {"vectors_A": [[-1.8631, 1.8631, 4.5085], [1.8631, -1.8631, 4.5085], [1.8631, 1.8631, -4.5085]], "fractional_sites": [["Y", 0.0, 0.0, 0.0], ["Au", 0.3347, 0.3347, 0.0], ["Au", 0.6653, 0.6653, 0.0]]}, "by_method": {"r²SCAN": {"resistivity_uohm_cm": {"295 K": {"along a": 12.1, "along c": 8.87, "mean": 10.8}, "373 K": {"along a": 15.4, "along c": 11.4, "mean": 13.8}, "673 K": {"along a": 28.1, "along c": 21.3, "mean": 25.4}}, "at_295_K": {"mean_free_path_nm": {"along a": 14.2, "along c": 15.6}, "current_weighted_mean_free_path_nm": {"along a": 15.3, "along c": 16.3}}, "on_the_0_K_Fermi_surface": {"electron_phonon_coupling": 0.221, "transport_coupling": {"along a": 0.245, "along c": 0.204}, "log_mean_phonon_meV": 9.47, "squared_plasma_energy_eV2": {"along a": 23.0, "along c": 26.1}}}, "PBEsol": {"resistivity_uohm_cm": {"295 K": {"along a": 10.9, "along c": 8.84, "mean": 10.1}, "373 K": {"along a": 13.8, "along c": 11.3, "mean": 12.9}, "673 K": {"along a": 25.0, "along c": 21.0, "mean": 23.5}}, "at_295_K": {"mean_free_path_nm": {"along a": 15.0, "along c": 15.9}, "current_weighted_mean_free_path_nm": {"along a": 16.0, "along c": 16.8}}, "on_the_0_K_Fermi_surface": {"electron_phonon_coupling": 0.202, "transport_coupling": {"along a": 0.227, "along c": 0.189}, "log_mean_phonon_meV": 9.85, "squared_plasma_energy_eV2": {"along a": 23.5, "along c": 24.2}}}, "RPBE": {"resistivity_uohm_cm": {"295 K": {"along a": 13.2, "along c": 9.49, "mean": 11.7}, "373 K": {"along a": 16.7, "along c": 12.2, "mean": 14.9}, "673 K": {"along a": 30.2, "along c": 22.6, "mean": 27.2}}, "at_295_K": {"mean_free_path_nm": {"along a": 13.3, "along c": 14.5}, "current_weighted_mean_free_path_nm": {"along a": 14.4, "along c": 15.2}}, "on_the_0_K_Fermi_surface": {"electron_phonon_coupling": 0.224, "transport_coupling": {"along a": 0.245, "along c": 0.208}, "log_mean_phonon_meV": 8.91, "squared_plasma_energy_eV2": {"along a": 21.1, "along c": 24.8}}}, "r²SCAN with spin–orbit coupling": {"resistivity_uohm_cm": {"295 K": {"along a": 13.6, "along c": 10.5, "mean": 12.4}, "373 K": {"along a": 17.4, "along c": 13.5, "mean": 15.9}, "673 K": {"along a": 31.7, "along c": 25.4, "mean": 29.3}}, "at_295_K": {"mean_free_path_nm": {"along a": 12.6, "along c": 13.9}, "current_weighted_mean_free_path_nm": {"along a": 13.6, "along c": 14.6}}, "on_the_0_K_Fermi_surface": {"electron_phonon_coupling": 0.242, "transport_coupling": {"along a": 0.269, "along c": 0.22}, "log_mean_phonon_meV": 9.13, "squared_plasma_energy_eV2": {"along a": 22.5, "along c": 23.8}}}}, "mean_resistivity_at_295_K": {"range_across_methods_as_percent_of_their_mean": 21.0, "over_copper's_in_the_same_functional": {"r²SCAN": 6.51, "PBEsol": 6.22, "RPBE": 6.25, "r²SCAN with spin–orbit coupling": 7.48}}, "convergence_in_r²SCAN_at_295_K": {"meshes": {"electrons": [20, 20, 20], "phonons": [4, 4, 4], "scattering": [16, 16, 16]}, "compared_with": {"electrons": [30, 30, 30], "phonons": [6, 6, 6], "scattering": [24, 24, 24]}, "largest_change_of_the_resistivity_along_an_axis_percent": 0.1}, "run_times": ["r²SCAN relaxation of the crystal, with a search for lower electronic states, in the DFT code (3 atoms): 160 s on 32 vCPUs (AMD EPYC).", "PBEsol relaxation of the crystal, with a search for lower electronic states, in the DFT code (3 atoms): 249 s on 32 vCPUs (AMD EPYC 9755).", "RPBE relaxation of the crystal, with a search for lower electronic states, in the DFT code (3 atoms): 161 s on 32 vCPUs (Intel Xeon).", "r²SCAN phonons and phonon-limited resistivity, in the DFT code, 3 runs (3 atoms): 62 to 322 s each on one H100.", "PBEsol phonons and phonon-limited resistivity, in the DFT code, 2 runs (3 atoms): 57 to 81 s each on one H100.", "RPBE phonons and phonon-limited resistivity, in the DFT code, 2 runs (3 atoms): 52 to 57 s each on one H100.", "r²SCAN with spin–orbit coupling phonons and phonon-limited resistivity, in the DFT code, 2 runs (3 atoms): 198 s each on one H100."]}